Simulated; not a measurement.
{"formula": "EuTl3", "space_group": "Pm-3m", "property": "relaxed structure and formation energy", "method": {"name": "r²SCAN", "program": "our DFT code", "known_error": "On alloys and other crystals with few anions or none in our tests, it missed measured formation enthalpies by 0.05 eV per atom and volumes by 1.5% on average. Its competing phases and elements may have used one too. Put on one zero, their energies agreed within 0.13 meV per atom in nine of ten, but about one magnetic run in fifty ended in another state."}, "notes": ["A learned potential took the relaxation's first steps, and DFT finished it. No distortion of lower symmetry was looked for, except any that an order of spins or orbitals brings, so the crystal may be unstable against one.", "The values with spin–orbit coupling rest on a further run, with no atom moved and the spins started along c. All the others leave it out. In our tests on six compounds, our DFT code and VASP differed by 0.01 eV per atom on average in the coupling's effect on the formation energy.", "The hull is built from a list of measured and predicted phases of these elements, in the same method. Most of those were relaxed by a learned potential and then loosely by DFT, which in a few left the potential's cell as it was.", "Without spin–orbit coupling, which lowers free atoms of Tl, Pb, Bi and Po, the cohesive energy is too high.", "The states at the Fermi level are averaged over about 0.1 eV.", "r²SCAN puts Eu's filled 4f levels too high, which narrows the gap of a compound of divalent Eu or closes it, and its volume can be 5% too small.", "r²SCAN can choose the wrong magnetic order in a metal."], "values": {"formation_energy_eV_per_atom": -0.341, "energy_above_hull_meV_per_atom": 0, "cohesive_energy_eV_per_atom": 2.45, "band_gap_eV": 0.0, "states_at_fermi_level_per_eV_per_atom": 0.75, "unenhanced_sommerfeld_coefficient_mJ_per_K2_per_mol_of_atoms": 1.76, "density_g_per_cm3": 11.13, "volume_Å3_per_atom": 28.54, "magnetic_order": "antiferromagnetic", "kind_of_order_is_decided_in_this_method": true, "net_moment_μB_per_formula_unit": 0.0, "formation_energy_with_spin_orbit_eV_per_atom": -0.387, "band_gap_with_spin_orbit_eV": 0.0, "states_at_fermi_level_with_spin_orbit_per_eV_per_atom": 0.76, "dimensions_of_bonding": 3, "is_polar": false, "nearest_neighbours_Å": {"Eu–Tl": 3.43}, "neighbours": {"Eu": "12 Tl at 3.43 Å [cuboctahedron]", "Tl": "4 Eu at 3.43 Å and 8 Tl at 3.43 Å [cuboctahedron]"}, "lowest_mixture_of_other_formulas": [{"formula": "EuTl2", "space_group": "P6_3/mmc", "share_of_atoms": 0.75, "formation_energy_eV_per_atom": -0.437, "structure_is_from": "the Materials Project"}, {"formula": "Tl", "share_of_atoms": 0.25}], "energy_above_that_mixture_meV_per_atom": -14}, "measured": ["Measured: volume 26.26 Å³/atom (diffraction)."], "structure": {"cell": {"a": 4.851}, "sites": [["Eu", "1a", 0, 0, 0], ["Tl", "3c", 0, 0.5, 0.5]], "relaxed_in": "r²SCAN", "before_relaxation": {"source": "a calculated one from the Materials Project", "space_group": "Pm-3m", "cell": {"a": 4.866}, "sites": [["Eu", "1a", 0, 0, 0], ["Tl", "3c", 0, 0.5, 0.5]]}}, "notes_on_the_results": {"notes": ["The formation energy is relative to distorted bcc Eu (antiferromagnetic in r²SCAN) and hcp Tl.", "Another structure of this formula, one from the Materials Project in space group P6_3/mmc, lies 8 meV per atom above the crystal.", "The relaxed crystal is itself among the listed phases, one from the Materials Project, and the Materials Project or the COD lists a sample in its space group."]}, "run_times": {"relaxation_and_ground_state": ["The learned potential PET-OMat, first guess at the structure, which DFT may not use (4 atoms): 11 s on 4 vCPUs (AMD EPYC).", "Our DFT code, r²SCAN single point, 6 runs (spin-polarised): from 7 s (4 atoms, 432 k-points, light settings) to 20 s (8 atoms, 216 k-points, light settings) on 4 vCPUs, summing to 71 s.", "Our DFT code, r²SCAN single point (8 atoms, 1,024 k-points, spin-polarised): 10 s on 16 vCPUs (AMD EPYC).", "Our DFT code, r²SCAN relaxation (4 atoms, 500 k-points, spin-polarised, 4 steps): 12 s on 4 vCPUs (Intel Xeon).", "Our DFT code, r²SCAN relaxation (4 atoms, 2,048 k-points, spin-polarised, 2 steps): 8 s on 16 vCPUs (AMD EPYC).", "Our DFT code, r²SCAN single point with band energies (8 atoms, 1,024 k-points, bands at 45 k-points, spin-polarised): 14 s on 16 vCPUs (AMD EPYC).", "Our DFT code, r²SCAN single point with density of states (8 atoms, 5×5×5 k-mesh, 10×10×10 k-mesh for the density of states, spin-polarised): 10 s on 4 vCPUs (AMD EPYC).", "Our DFT code, r²SCAN+SOC single point with density of states (8 atoms, 5×5×5 k-mesh, 10×10×10 k-mesh for the density of states): 1.8 min on 16 vCPUs (AMD EPYC).", "Together these used 44 vCPU-minutes."]}}